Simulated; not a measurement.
{"formula": "Sr2Cu3O5", "space_group": "Cmmm", "property": "magnetic ground state among collinear orders", "method": {"name": "r²SCAN", "program": "dft", "known_error": "On insulators without a U in our tests, it told rightly whether a magnet has a net moment or is an antiferromagnet in 124 of 135, missed measured ordered moments by 0.4 μB on average, and gave an order to 9 of 22 that really have none."}, "notes": ["The moments are spins alone, and a site's is that within a sphere whose radius is about 0.4 of its atom's shortest bond.", "A label such as Cu1 counts that element's sites, in the structure's order."], "caution": "Some of these results are doubtful; see the notes after them.", "values": {"magnetic_order": "antiferromagnetic", "kind_of_order_is_decided_in_this_method": true, "net_moment_μB_per_formula_unit": 0.0, "site_moments_μB": {"Cu1": [0.48, -0.48], "Cu2": [0.5, -0.5], "O2": [0.07, -0.07]}, "list_of_orders": [{"order": "the ground state's order (spins opposed in half of the Cu2–Cu2 pairs at 2.78 Å, all of the Cu1–Cu1 pairs at 3.47 Å, all of the Cu1–Cu2 pairs at 3.86 Å, all of the Cu1–Cu1 pairs at 3.91 Å and all of the Cu2–Cu2 pairs at 3.91 Å)", "energy_meV_per_magnetic_atom": -68}, {"order": "spins opposed in half of the Cu2–Cu2 pairs at 2.78 Å, none of the Cu1–Cu1 pairs at 3.47 Å, all of the Cu1–Cu2 pairs at 3.86 Å, all of the Cu1–Cu1 pairs at 3.91 Å and all of the Cu2–Cu2 pairs at 3.91 Å", "energy_meV_per_magnetic_atom": -66}, {"order": "parallel spins (0.3 μB on only 1/3 of the Cu)", "energy_meV_per_magnetic_atom": 0}]}, "structure": {"cell": {"a": 3.916, "b": 19.347, "c": 3.473}, "sites": [["Sr", "4i", 0, 0.1017, 0], ["Cu", "2c", 0.5, 0, 0.5], ["Cu", "4j", 0, 0.3009, 0.5], ["O", "2d", 0, 0, 0.5], ["O", "4j", 0, 0.203, 0.5], ["O", "4j", 0, 0.3998, 0.5]], "relaxed_in": "r²SCAN", "starting_structure": "a calculated one from the Materials Project"}, "ground_state": {"method": "r²SCAN", "program": "dft", "energy_above_hull_meV_per_atom": 7}, "notes_on_the_results": {"notes": ["By their coarse meshes of k-points, the list's energies can be several meV off.", "Learned potentials relaxed some other structures of this formula and put them higher, and DFT didn't calculate them, so one may still be lower.", "Spins are opposed in half of the Cu2–Cu2 pairs at 2.78 Å and in all of the Cu1–Cu1 pairs at 3.47 Å. The pairs that O bridges at over 140° are Cu–O–Cu at 3.85 Å (180°) and 3.92 Å (176 to 180°), all opposed.", "This is the lowest state found from 14 collinear starts. The list's distances and energies, per Cu, are from rougher runs with fewer k-points, on the structure relaxed from parallel spins. With the two compared states relaxed and with the full k-points, this state lies 72 meV per Cu below parallel spins. The list leaves out further states, from +0.4 up. In the list, the state at 0 is a metal.", "Without a U, the gap in r²SCAN of a compound with moments on an open d shell can be several times too narrow."]}}